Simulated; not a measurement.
{"formula": "Zn2SnSiP4", "space_group": "I-4", "property": "Mössbauer parameters", "of": {"nucleus": "119Sn"}, "method": {"name": "r²SCAN", "program": "dft", "known_error": "In our tests its isomer shifts missed 27 measured ones by 0.12 mm/s on average, and its splittings were typically a quarter off, and too large for tin(II)."}, "notes": ["The parameters are for atoms at rest. The splitting has the sign of eQVzz, for the excited nucleus's tabulated quadrupole moment Q of −132 mb (Stone, IAEA, INDC(NDS)-0833, 2021).", "The isomer shift is against CaSnO₃ or SnO₂, from the density at the nucleus by a straight line that is fitted to measured shifts. How well it ranks similar crystals hasn't been tested.", "Spin–orbit coupling is left out, which can move the gradients at and beside Sn. In our tests it moved some heavy elements' by next to nothing, and Bi's in Bi₂Se₃ by over half.", "The remaining notes are on the crystal's structure and ground state.", "The gap in r²SCAN is typically 20 to 30% too narrow, by our tests."], "structure": {"cell": {"a": 5.512, "c": 10.902}, "sites": [["Zn", "2a", 0, 0, 0], ["Zn", "2c", 0, 0.5, 0.25], ["Sn", "2b", 0, 0, 0.5], ["Si", "2d", 0, 0.5, 0.75], ["P", "8g", 0.2284, 0.2482, 0.8667]], "relaxed_in": "r²SCAN", "starting_structure": "a calculated one from the Open Quantum Materials Database"}, "values": {"sites": {"Sn": {"isomer_shift_mm_per_s": 1.63, "quadrupole_splitting_mm_per_s": 0.11, "Vzz_1e21_V_per_m2": -1.27, "asymmetry": 0, "Vzz_axis": "along c"}}}, "ground_state": {"method": "r²SCAN", "program": "dft", "energy_above_hull_meV_per_atom": 9, "magnetic_order": "none"}, "notes_on_the_results": {"notes": ["By Löwdin's projections, Sn's valence shell holds 1.25 s and 2.23 p electrons, of which the p orbital along the axis of Vzz holds 0.75 electrons, and the two across it 0.74 each on average. These counts move charge from anions to cations, so they compare only between sites with like neighbours, and to about 0.03 electron. So small an imbalance says little about the gradient. In a few test crystals an s electron was worth about +3.6 mm/s of shift, and a p electron −0.4."]}, "run_times": {"this_property": ["r²SCAN single point with electric field gradients (8 atoms, 245 k-points): 8 s on 4 vCPUs (AMD EPYC).", "r²SCAN single point (8 atoms, 245 k-points): 10 s on 4 vCPUs (AMD EPYC).", "Together these used 72 vCPU-seconds."]}}